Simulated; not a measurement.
{"property": "adsorption energy", "adsorbate": "tBuCOOH", "adsorbate_name": "pivalic acid", "adsorbate_formula": "C5H10O2", "surface": "TiN(111), with a full layer of O in the places of the next N, and H on one O in three", "series": ["Adsorption of the carboxylic acids, RCOOH, on TiN(111), with a full layer of O in the places of the next N, and H on one O in three, changing the group R", "Adsorption of tBuCOOH on the metals, nitrides and oxides that meet in selective deposition, changing the surface", "Adsorption of tBuCOOH on TiN(111), changing how the surface is ended"], "definition": "The energy of the slab with one adsorbate, less those of the relaxed clean slab and the free adsorbate, so that a negative one means binding. It has no zero-point, thermal or spin–orbit term.", "method": "Plane-wave PAW DFT, with a dipole correction and Gaussian smearing of 0.2 eV, extrapolated to none. r²SCAN+rVV10 relaxed the slabs at a cutoff of 570 eV with a shifted 2×2 mesh, and their energies are single points with a shifted 3×3 mesh. rev-vdW-DF2 and vdW-DF2 each relaxed the lowest structure and its references again, with no search of its own (so a looser form may be lower in it) and with the slab scaled to its own lattice, at 510 eV (570 for vdW-DF2). The free adsorbate is in a box, at Γ with 0.01 eV of smearing, relaxed from a conformer that the learned potential OrbMol chose. The DFT code's cutoffs are the middle of a smooth edge, and its single points have its search for lower electronic states. The slab's runs have no spin.", "slab": "The slab was cut from the bulk crystal, with 7 atomic layers, of which 4 are Ti. The lowest 3 are held at the bulk's places. A held layer of O covers its back. Its cell has 48 Ti, 36 N, 24 O and 4 H, and one adsorbate on one side, which is 1.08 per nm².", "search": "The learned potential PET-MAD with D3 and another learned potential proposed poses from 240 starts and 48 further moves. DFT took a few steps in 10 trials, and went on to relax 5. The search was for the whole molecule, and didn't look for its reactions, whose products may lie much lower. Starts were put in contact, so a barrier may lie between the gas and a structure here.", "known_errors": "This sort of face wasn't checked against measurements. On others r²SCAN+rVV10 mostly bound small adsorbates too strongly, with mean errors of 23% for atoms, radicals and CO on bare metals, 31% for other molecules there and 41% on bare conducting compounds. Against the RPA on its own structures, on Cu, Ru, Mo and TiN, r²SCAN+rVV10 bound molecules more strongly by 0.42 eV on average (44%, in 38 cases), and atoms and radicals by 0.45 eV (12%, in 17). rev-vdW-DF2 did so by 21% and 13%. In 70 random cases, two searches that were at least as thorough as this one differed by over 0.05 eV in five (by up to 1.2 eV, or about 50%), and in a sixth only one of them found a minimum with the molecule whole. So a lower structure is missed in a few per cent or more. In 25 cases, 1.3 to 2 times the area moved the energy by 0.02 eV on average (1%), and 0.19 at most. On ten metallic faces two more held layers moved CO's and O's energies by 0.06 eV on average (2%), and by 0.13 at most.", "notes": ["The full, ordered layer is an idealised ending."], "adsorption_energy_eV": {"r²SCAN+rVV10": -1.14, "rev-vdW-DF2": -1.03, "vdW-DF2": -0.93}, "agreement": "The 3 functionals agree on the sign. They span 0.21 eV, or 18% of r²SCAN+rVV10's value.", "log10_of_the_desorption_rate_per_s": {"about": "Only an estimate, which takes the binding energy for the barrier. Its prefactor of 1e16 per second is assumed, and could be off by two or three powers of ten. Each 0.1 eV of error in the energy is about another, and r²SCAN+rVV10 mostly binds too strongly, so the true rate is probably higher, and may lie outside the range. A reaction may come first.", "150 °C": {"r²SCAN+rVV10": 2, "range_over_the_functionals": [2, 5]}, "300 °C": {"r²SCAN+rVV10": 6, "range_over_the_functionals": [6, 8]}}, "in_r²SCAN+rVV10": {"geometry": {"about": "A bond here is a distance within 0.4 Å of the sum of two covalent radii, or 0.3 Å with H.", "binding": "No atom of it is within bonding distance of the surface. It donates 1 hydrogen bond and accepts 2 hydrogen bonds.", "hydrogen_bonds_ang": [{"adsorbate O–H···O": 1.64}, {"surface O–H···O": 1.65}, {"surface O–H···O": 2.24}], "height_of_its_lowest_O_over_the_outermost_O_ang": 2.25, "its_most_changed_bonds_free_and_adsorbed_ang": {"O–H": [[0.968, 1.004]], "C–O": [[1.357, 1.327], [1.205, 1.221]], "C–C": [[1.525, 1.538], [1.535, 1.529], [1.535, 1.531], [1.519, 1.518]]}, "largest_move_in_the_slab_but_for_H_ang": {"Ti": 0.04}, "shortest_distance_to_its_periodic_images_ang": 6.37}, "parts_of_the_energy_eV": {"straining_the_slab": 0.1, "straining_the_adsorbate": 0.14, "between_its_periodic_images_without_the_slab": -0.01, "joining_the_two_in_those_shapes": -1.37}, "rVV10's_term_within_the_whole_eV": -0.41, "bader_charges_e": {"net_on_the_adsorbate's_atoms": -0.01, "at_its_closest_bonds_before_and_after": {"adsorbate H (which had bonds to 1 O)": [0.59, 0.65], "surface O (which had bonds to 3 Ti)": [-1.23, -1.27], "adsorbate O (which had bonds to 1 C)": [-1.23, -1.26], "surface H (which had bonds to 1 O)": [0.61, 0.67]}}, "dipole_of_the_free_adsorbate_debye": 1.76, "work_function_clean_and_covered_eV": [3.53, 3.59], "d_band_centre_of_the_clean_site_from_the_fermi_level_eV": {"Ti": 0.76}, "structure": {"about": "In Å, from the slab's nearest atom, with z along the outward normal.", "cell_ang": [[10.347, 0.0, 0.0], [-5.174, 8.961, 0.0], [0.0, 0.0, 31.0]], "adsorbate": ["C 2.25 3.07 3.18", "C 2.60 1.62 3.53", "C 2.24 1.33 5.00", "C 4.09 1.36 3.30", "C 1.81 0.64 2.69", "O 2.22 -0.49 2.45", "O 0.64 1.08 2.26", "H 1.20 3.29 3.39", "H 2.44 3.29 2.13", "H 2.86 3.75 3.79", "H 2.82 1.99 5.65", "H 1.18 1.51 5.18", "H 2.47 0.30 5.26", "H 4.33 1.41 2.23", "H 4.68 2.10 3.84", "H 4.37 0.37 3.64", "H 0.29 0.47 1.54"], "nearest_atoms_of_the_slab": ["O 0.00 0.00 0.00", "H 2.46 -1.29 1.03", "H 5.18 3.01 1.05", "H 0.07 2.87 1.04", "O 2.59 4.48 -0.03", "O 2.57 -1.48 0.06", "O 5.17 0.01 -0.03", "O 5.17 2.99 0.09", "O 2.58 1.49 -0.03", "Ti 0.91 1.45 -1.08", "O 0.01 2.98 0.09", "Ti -1.69 0.07 -1.05", "Ti 0.80 -1.50 -1.06", "Ti 3.37 2.98 -1.05", "O -2.58 1.49 -0.03", "H -2.60 -1.50 1.05", "Ti 3.49 0.06 -1.04", "Ti 6.08 1.43 -1.04", "Ti 0.90 4.55 -1.03", "O -2.59 -1.49 0.09", "O 0.00 -2.98 -0.03"]}}, "as_the_other_functionals_relaxed_it": {"rev-vdW-DF2": {"lattice_longer_by_percent": 0.1, "distance_from_its_H_to_Ti_ang": 2.88}, "vdW-DF2": {"lattice_longer_by_percent": 2.5, "binding": "No atom of it is within bonding distance of the surface. It donates 1 hydrogen bond and accepts 1 hydrogen bond.", "distance_from_its_H_to_Ti_ang": 3.06}}, "orbital_levels_from_the_vacuum_eV": {"about": "An empty level within 1.2 eV of the vacuum is left out.", "r²SCAN+rVV10": {"free_adsorbate": {"highest_filled": -6.61}}}, "runs_below": "They are those on the slab with its adsorbate, and any that ran out of memory. The references' had like inputs, and are left out with their warnings. The first steps were stopped after six on purpose, which the DFT code can call a failure.", "run_times": ["relaxations with a learned potential, and not DFT (129 atoms): 54 s on one shared H100.", "search for poses with the learned potential PET-MAD-S 1.6.0 and D3 (129 atoms): 1,612 s on 16 vCPUs (AMD EPYC).", "r²SCAN+rVV10 first steps from several poses in the DFT code, 3 runs (129 atoms): 549 to 1,050 s each on 8 vCPUs (AMD EPYC).", "r²SCAN+rVV10 relaxation, 5 runs (129 atoms): 129 to 817 s each on 8 vCPUs (AMD EPYC).", "run in the DFT code that needed more memory, 2 runs: 444 to 663 s each on 8 vCPUs (AMD EPYC).", "r²SCAN+rVV10 single point (129 atoms): 382 s on 16 vCPUs (AMD EPYC).", "r²SCAN+rVV10 single point, 4 runs (129 atoms): 544 to 706 s each on 8 vCPUs (AMD EPYC).", "rev-vdW-DF2 relaxation (129 atoms): 498 s on 8 vCPUs (AMD EPYC).", "rev-vdW-DF2 single point (129 atoms): 142 s on 8 vCPUs (AMD EPYC).", "vdW-DF2 relaxation (129 atoms): 676 s on 8 vCPUs (AMD EPYC).", "vdW-DF2 single point (129 atoms): 93 s on 16 vCPUs (AMD EPYC)."]}